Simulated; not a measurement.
{"formula": "MgCo8", "space_group": "I4/mmm", "property": "electric field gradients and quadrupole couplings", "method": {"name": "r²SCAN", "program": "dft", "known_error": "In our tests on 74 crystals, none a known magnet or with a U, 83 quadrupole couplings lay typically 10% from the measured ones, but small ones can be far off, and in four salts with nearly degenerate d orbitals Fe's Mössbauer splittings were mostly 1.6 to 3 times too large."}, "notes": ["The gradients are for atoms at rest. Vzz is the tensor's principal value of largest size. A coupling is the size of eQVzz/h, for the isotope's tabulated quadrupole moment Q (Stone, IAEA, INDC(NDS)-0833, 2021). A site's number counts its element's sites in the structure's order.", "The gradients are those of the magnetic state, whose order, uneven filling of the orbitals or slight distortion can give a site a gradient or an asymmetry that the structure's symmetry forbids. Where it makes a site's atoms differ, the largest is given. An NQR line leaves out the hyperfine field of that order, which would split it.", "The remaining notes are on the crystal's structure and ground state.", "r²SCAN puts the magnetic metals Cr, Fe and Co too low in energy beside many of their compounds, so one that has been made can seem unstable, most of all where that element is among its competing phases.", "r²SCAN can give a metal moments that are too large, or that the real one lacks, and can choose the wrong order."], "caution": "Some of these results are doubtful; see the notes after them.", "values": {"sites": {"Mg": {"Vzz_1e21_V_per_m2": -0.14, "asymmetry": 0.0, "isotope": "25Mg", "quadrupole_coupling_size_MHz": 0.68, "highest_NQR_line_MHz": 0.204}, "Co1": {"Vzz_1e21_V_per_m2": -1.02, "asymmetry": 0.25, "Vzz_axis": "along c", "isotope": "59Co", "quadrupole_coupling_size_MHz": 10.4, "highest_NQR_line_MHz": 2.22}, "Co2": {"Vzz_1e21_V_per_m2": -2.07, "asymmetry": 0.74, "Vzz_axis": "at right angles to c (towards a neighbouring Co)", "isotope": "59Co", "quadrupole_coupling_size_MHz": 21.1, "highest_NQR_line_MHz": 4.25}}}, "structure": {"cell": {"a": 7.569, "c": 3.585}, "sites": [["Mg", "2a", 0, 0, 0], ["Co", "8h", 0.3232, 0.3232, 0], ["Co", "8i", 0.3418, 0, 0]], "relaxed_in": "r²SCAN", "starting_structure": "a calculated one from the Alexandria database"}, "ground_state": {"method": "r²SCAN", "program": "dft", "energy_above_hull_meV_per_atom": 74, "magnetic_order": "ferromagnetic"}, "notes_on_the_results": {"notes": ["By Löwdin's projections, Co1's d orbitals hold 7.81 electrons, and dxy + dx²−y² − (dxz + dyz)/2 − dz² is −0.05, with z along the axis of Vzz; Co2's d orbitals hold 7.80 electrons, and dxy + dx²−y² − (dxz + dyz)/2 − dz² is −0.03, with z along the axis of Vzz. These counts move charge from anions to cations, so they compare only between sites with like neighbours, and to about 0.03 electron. A positive imbalance makes Vzz more positive, but uneven p orbitals, which aren't counted, often outweigh it.", "At Mg, a coarser mesh of k-points may change the gradient by up to a quarter, or by 0.04 × 10²¹ V/m² where it is small."]}, "run_times": {"this_property": ["r²SCAN single point with electric field gradients, 2 runs (9 atoms, spin-polarised): 43 s (2,187 k-points) and 79 s (3,993 k-points) on 16 vCPUs (AMD EPYC).", "r²SCAN single point (9 atoms, 1,029 k-points, spin-polarised): 1.9 min on 4 vCPUs (AMD EPYC).", "Together these used 40 vCPU-minutes."]}}